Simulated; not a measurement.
{"formula": "CoPd7", "space_group": "I4/mmm", "property": "Bader charges", "method": {"name": "r²SCAN, with Bader's analysis of the density", "program": "our DFT code", "known_error": "In our tests on over 100 crystals, our DFT code's and VASP's mean charges of an element differed by 0.01 e in the median, and by about 0.3 e at most, in perchlorates, where our DFT code's match a calculation with all the electrons."}, "notes": ["Sites are numbered by element in the order of the structure's list, and are given only where an element's atoms differ by 0.05 e or more.", "A Bader charge is not an oxidation state: in a salt it's usually smaller, and in an alloy it also counts how the atoms share the space.", "Our own script averages the atoms' charges, and gives any maximum of the density on a bond between two like atoms of a non-metal or metalloid to those atoms.", "Electrons between the atoms, as in an electride, count as an atom's unless the density has a maximum there.", "The remaining notes are on the crystal's structure and ground state.", "r²SCAN puts the magnetic metals Cr, Fe and Co too low in energy beside many of their compounds, so one that has been made can seem unstable, most of all where that element is among its competing phases.", "r²SCAN can give a metal moments that are too large, or that the real one lacks, and can choose the wrong order."], "values": {"mean_charges_e": {"Co": 0.62, "Pd": -0.09}, "charges_of_unlike_sites_e": {"Pd1": -0.13, "Pd2": -0.03, "Pd3": -0.11}, "mean_basin_volumes_Å3": {"Co": 10.9, "Pd": 15.1}}, "structure": {"cell": {"a": 3.863, "c": 15.661}, "sites": [["Co", "2a", 0, 0, 0], ["Pd", "2b", 0, 0, 0.5], ["Pd", "4e", 0, 0, 0.2513], ["Pd", "8g", 0, 0.5, 0.121]], "relaxed_in": "r²SCAN", "starting_structure": "a calculated one from the Alexandria database"}, "ground_state": {"method": "r²SCAN", "program": "our DFT code", "energy_above_hull_meV_per_atom": 11, "magnetic_order": "ferromagnetic"}, "run_times": {"this_property": ["Our DFT code, r²SCAN single point with Bader charges (8 atoms, 784 k-points, spin-polarised): 95 s on 4 vCPUs (AMD EPYC)."]}}